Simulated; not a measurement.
{"formula": "Ba2As2S5", "space_group": "Pca2_1", "property": "surface energy and band edges", "of": {"face": "(1 0 1)", "terminations": ["S, with S at 0.50 Å, S (out of AsS2) at 0.59 Å, 2 As at 0.75 Å, S at 0.86 Å, As2S2 at 1.26 Å and S at 1.95 Å beneath it as cut", "half a plane of S, with S at 0.44 Å, As at 0.74 Å, S at 0.87 Å, AsS (out of AsS2) at 1.29 Å and 2 S at 2.03 Å beneath it as cut"]}, "method": {"name": "r²SCAN+rVV10 on a slab", "program": "dft"}, "notes": ["The cut isn't flat, but goes round some atoms.", "The cut breaks 10.3 Ba–S (3.17 to 3.69 Å), 0.5 As–As (2.75 Å) and 0.5 As–S (2.24 Å) bonds per nm², besides 1.5 Ba–S (4.00 to 4.06 Å) contacts, for the two new faces together.", "The slab's two sides differ, so its energy and stress are their means, and any pair of numbers is in the order of the terminations.", "The slab is bare and stoichiometric. A learned potential (PET-OMat) chose its cut.", "The remaining notes are on the crystal's structure and ground state.", "The gap in r²SCAN+rVV10 is typically 20 to 30% too narrow, by our tests."], "caution": "Some of these results are doubtful; see the notes after them.", "structure": {"cell": {"a": 17.268, "b": 9.254, "c": 11.926}, "sites": [["Ba", "4a", 0.0734, 0.0032, 0], ["Ba", "4a", 0.0751, 0.5061, 0.0117], ["Ba", "4a", 0.1756, 0.5007, 0.346], ["Ba", "4a", 0.1777, 0.9878, 0.3533], ["As", "4a", 0.0062, 0.7211, 0.274], ["As", "4a", 0.1269, 0.1415, 0.66], ["As", "4a", 0.13, 0.7728, 0.7016], ["As", "4a", 0.2403, 0.2731, 0.0832], ["S", "4a", 0.0042, 0.5171, 0.7626], ["S", "4a", 0.0385, 0.9518, 0.7289], ["S", "4a", 0.052, 0.7482, 0.4505], ["S", "4a", 0.0734, 0.2093, 0.4968], ["S", "4a", 0.1168, 0.7615, 0.1789], ["S", "4a", 0.1317, 0.2359, 0.1785], ["S", "4a", 0.1811, 0.7553, 0.8738], ["S", "4a", 0.1968, 0.2462, 0.9045], ["S", "4a", 0.2124, 0.9464, 0.6192], ["S", "4a", 0.2427, 0.508, 0.5968]], "relaxed_in": "r²SCAN+rVV10", "starting_structure": "a measured one from the Crystallography Open Database", "slab": {"atoms": 216, "thickness_A": 29.4, "surface_cell": {"a": 9.25, "b": 20.99, "gamma": 90.0}}}, "values": {"mean_surface_energy_J_per_m2": null, "ionisation_energy_eV": null, "electron_affinity_eV": null}, "ground_state": {"method": "r²SCAN+rVV10", "program": "dft", "energy_above_hull_meV_per_atom": 0, "magnetic_order": "none"}, "notes_on_the_results": {"notes": ["As cut, the slab has an electric field inside, from a polar cut or from charge that passes between its sides, and it wasn't relaxed. Another termination of this face needn't have one. Such a field tilts a slab's levels, and makes its energy depend on its thickness. So its figures are unreliable, and none is given as a value."], "on_the_method": {"known_error": "None applies, since it gives no value."}}, "run_times": {"this_property": ["The learned potential PET-OMat, first guess at the structure, which DFT may not use (72 atoms): 16 s on 4 vCPUs (AMD EPYC).", "The learned potential PET-OMat, screening and relaxations of candidate slabs, 7 runs: from 8 s (at most 128 atoms) to 12 min (at most 200 atoms, 10 faces) on 16 vCPUs (AMD EPYC), summing to 21 min.", "r²SCAN+rVV10 relaxation in a fixed cell, 8 runs (cell with vacuum): from 1.8 min (72 atoms, 4 k-points, 8 steps) to 6.8 min (216 atoms, 2 k-points, 7 steps) on 16 vCPUs (Intel Xeon), summing to 35 min.", "r²SCAN+rVV10 single point, 20 runs: from 21 s (72 atoms, 9 k-points) to 6.4 min (216 atoms, 3 k-points, cell with vacuum) on 16 vCPUs, summing to 51 min.", "r²SCAN+rVV10 single point (216 atoms, 18 k-points, cell with vacuum): 18 min on 32 vCPUs (Intel Xeon).", "r²SCAN+rVV10 single point with band energies, 6 runs: from 27 s (72 atoms, 4 k-points, bands at 1 k-point) to 23 min (216 atoms, 2 k-points, bands at 9 k-points, cell with vacuum) on 16 vCPUs (Intel Xeon), summing to 60 min.", "HSE06 single point with band energies (72 atoms, 4 k-points, bands at 3 k-points): 2.7 min on 32 vCPUs (AMD EPYC).", "HSE06 single point, 4 runs (cell with vacuum): from 6.0 min (72 atoms, 4 k-points) to 15 min (144 atoms, 2 k-points) on 16 vCPUs (Intel Xeon), summing to 43 min.", "Together these used 67 vCPU-hours.", "These runs were for 7 cuts of its faces together."]}}